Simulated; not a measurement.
{"formula": "ZnIn4Ga5", "space_group": "C2", "property": "electric field gradients and quadrupole couplings", "method": {"name": "r²SCAN", "program": "dft", "known_error": "In our tests on 74 crystals, 83 quadrupole couplings of various elements lay typically 10% from the measured ones, and within 25% four times in five, though small ones can be far off."}, "notes": ["The gradients are for atoms at rest. Vzz is the tensor's principal value of largest size. A coupling is the size of eQVzz/h, for the isotope's tabulated quadrupole moment Q (Stone, IAEA, INDC(NDS)-0833, 2021). A site's number counts its element's sites in the structure's order.", "Spin–orbit coupling is left out, which can move the gradients at and beside In. In our tests it moved some heavy elements' by next to nothing, and Bi's in Bi₂Se₃ by over half.", "At Zn, In1 and In2, a coarser mesh of k-points may change the gradient by up to a quarter, or by 0.04 × 10²¹ V/m² where it is small."], "caution": "Some of these results are doubtful; see the notes after them.", "structure": {"cell": {"a": 11.818, "b": 5.718, "c": 8.434, "beta": 131.91}, "sites": [["Zn", "2a", 0, 0, 0], ["In", "4c", 0.0594, 0.2301, 0.3625], ["In", "4c", 0.1931, 0.7319, 0.7725], ["Ga", "2a", 0, 0.4696, 0], ["Ga", "4c", 0.1039, 0.7345, 0.3474], ["Ga", "4c", 0.2455, 0.7351, 0.1745]], "relaxed_in": "r²SCAN", "starting_structure": "a calculated one from the Alexandria database"}, "values": {"sites": {"Zn": {"Vzz_1e21_V_per_m2": 0.74, "asymmetry": 0.68, "isotope": "67Zn", "quadrupole_coupling_size_MHz": 2.17, "highest_NQR_line_MHz": 0.605}, "In1": {"Vzz_1e21_V_per_m2": 4.03, "asymmetry": 0.72, "isotope": "115In", "quadrupole_coupling_size_MHz": 75.2, "highest_NQR_line_MHz": 12.0}, "In2": {"Vzz_1e21_V_per_m2": 3.51, "asymmetry": 0.94, "isotope": "115In", "quadrupole_coupling_size_MHz": 65.5, "highest_NQR_line_MHz": 10.1}, "Ga1": {"Vzz_1e21_V_per_m2": 0.65, "asymmetry": 0.02, "Vzz_axis": "at 53° to its shortest bond (to Ga)", "isotope": "69Ga", "quadrupole_coupling_size_MHz": 2.71, "highest_NQR_line_MHz": 1.35}, "Ga2": {"Vzz_1e21_V_per_m2": 2.08, "asymmetry": 0.78, "Vzz_axis": "towards a neighbouring In", "isotope": "69Ga", "quadrupole_coupling_size_MHz": 8.61, "highest_NQR_line_MHz": 4.72}, "Ga3": {"Vzz_1e21_V_per_m2": 3.59, "asymmetry": 0.35, "Vzz_axis": "at 85° to its shortest bond (to Zn)", "isotope": "69Ga", "quadrupole_coupling_size_MHz": 14.9, "highest_NQR_line_MHz": 7.58}}}, "ground_state": {"method": "r²SCAN", "program": "dft", "energy_above_hull_meV_per_atom": 61, "magnetic_order": "none"}, "notes_on_the_results": {"notes": ["At Ga1, a coarser mesh of k-points changes the gradient by 21%.", "By Löwdin's projections, Ga1's p orbital along the axis of Vzz holds 0.67 electrons, and the two across it 0.73 each on average; Ga2's p orbital along the axis of Vzz holds 0.64 electrons, and the two across it 0.71 each on average; Ga3's p orbital along the axis of Vzz holds 0.64 electrons, and the two across it 0.75 each on average. These counts move charge from anions to cations, so they compare only between sites with like neighbours, and to about 0.03 electron. In our tests an imbalance of under 0.2 electron followed the gradient poorly.", "Where the asymmetry is near 1, Vzz's sign and axis say little.", "The remaining notes are on the crystal's structure and ground state.", "The crystal's relaxation began in space group P1 with 10 atoms in the primitive cell, and ended within 0.03 Å of the higher symmetry of space group C2."]}, "run_times": {"this_property": ["r²SCAN single point with electric field gradients, 2 runs (10 atoms): 79 s (990 k-points) and 2.7 min (2,184 k-points) on 16 vCPUs (AMD EPYC).", "r²SCAN single point (10 atoms, 486 k-points): 56 s on 16 vCPUs (AMD EPYC).", "Together these used 79 vCPU-minutes."]}}